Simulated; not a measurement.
{"formula": "MgS", "space_group": "R3m", "property": "dielectric response", "method": {"name": "r²SCAN perturbation theory, at 0 K", "program": "dft", "known_error": "In our tests against measurements, in r²SCAN, electronic permittivities of main-group and closed-shell compounds were typically 4% too high (65 crystals), and static ones under 20 were 4% off (85, mostly measured at room temperature)."}, "notes": ["The indices and the reflectance, at normal incidence, hold well below the gap and above the vibrations, and the polarisability is by Clausius and Mossotti's relation. A single permittivity is a mean over directions, and the single index and the reflectance follow from the mean electronic permittivity. The principal indices are listed lowest first, and the birefringence is their spread.", "Tensors have x along a and y in the plane of a and b, and a Born tensor is that of the atom at its site's listed position, with a row for each direction of the field. An element's sites are numbered in the structure's order.", "The listed frequencies are harmonic, at Γ and transverse, with each degenerate set given once. Stability away from Γ wasn't calculated.", "The static permittivity is for a cell that keeps its shape, so it leaves out any part from a piezoelectric strain.", "The remaining notes are on the crystal's structure and ground state.", "The gap in r²SCAN is typically 20 to 30% too narrow, by our tests."], "values": {"static_permittivity": 6.3, "electronic_permittivity": 3.76, "ionic_permittivity": 2.54, "refractive_index": 1.94, "principal_refractive_indices": [1.934, 1.934, 1.948], "birefringence": 0.014, "reflectance_below_the_gap": 0.102, "electronic_polarisability_Å3_per_formula_unit": 5.19, "static_permittivity_tensor": [[6.18, 0, 0], [0, 6.18, 0], [0, 0, 6.53]], "electronic_permittivity_tensor": [[3.74, 0, 0], [0, 3.74, 0], [0, 0, 3.8]], "born_charges_e": [{"site": "Mg1", "mean": 1.89, "tensor": [[1.9, 0, 0], [0, 1.9, 0], [0, 0, 1.88]]}, {"site": "Mg2", "mean": 1.91, "tensor": [[1.88, 0, 0], [0, 1.88, 0], [0, 0, 1.97]]}, {"site": "Mg3", "mean": 1.9, "tensor": [[1.88, 0, 0], [0, 1.88, 0], [0, 0, 1.94]]}, {"site": "S1", "mean": -1.9, "tensor": [[-1.88, 0, 0], [0, -1.88, 0], [0, 0, -1.94]]}, {"site": "S2", "mean": -1.9, "tensor": [[-1.88, 0, 0], [0, -1.88, 0], [0, 0, -1.94]]}, {"site": "S3", "mean": -1.9, "tensor": [[-1.89, 0, 0], [0, -1.89, 0], [0, 0, -1.91]]}], "infrared_active_frequencies_cm-1": [79, 82, 215, 219, 327, 333, 335, 339, 374, 378], "permittivity_that_each_adds": [0.0, 0.0, 0.0, 0.0, 0.91, 0.13, 0.01, 1.48, 0.0, 0.0], "other_optical_frequencies_cm-1": [], "highest_polar_longitudinal_frequency_cm-1": 435}, "measured": ["Measured on MgS (rock salt, Fm-3m): electronic permittivity 5.1.", "Measured on MgS (rock-salt, Fm-3m): electronic permittivity 5.11.", "Measured on MgS (Fm-3m): highest zone-centre phonon 240 cm⁻¹ (infrared spectroscopy).", "Measured on MgS (B1, Fm-3m): refractive index 2.271 (at 589 nm).", "Measured on MgS (Fm-3m): refractive index 2.271 (at 589 nm, 298 K).", "Measured on MgS (rock salt, Fm-3m): static permittivity 11.", "Measured on MgS (NaCl type, Fm-3m): zone-centre LO phonon 430 cm⁻¹."], "structure": {"cell": {"a": 4.019, "c": 29.198}, "sites": [["Mg", "3a", 0, 0, 0], ["Mg", "3a", 0, 0, 0.2217], ["Mg", "3a", 0, 0, 0.4442], ["S", "3a", 0, 0, 0.084], ["S", "3a", 0, 0, 0.306], ["S", "3a", 0, 0, 0.5282]], "relaxed_in": "r²SCAN", "starting_structure": "a calculated one from the Alexandria database"}, "ground_state": {"method": "r²SCAN", "program": "dft", "energy_above_hull_meV_per_atom": 26, "magnetic_order": "none"}, "notes_on_the_results": {"notes": ["Of the 2.54 that the ions add to the mean permittivity, 1.48 comes from the vibration at 339 cm⁻¹ (kinetic energy 57% Mg and 43% S) and 0.91 from that at 327 cm⁻¹ (57% Mg and 43% S). The polar vibrations' mean frequency, weighted by what each adds and taken over inverse squares, is 334 cm⁻¹.", "The lowest optical vibration's kinetic energy is 56% S and 44% Mg, and the highest one's 61% Mg and 39% S.", "The remaining notes are on the crystal's structure and ground state.", "The crystal lies 26 meV per atom above another structure of this formula, a measured one (COD 9008672) in space group Fm-3m."]}, "run_times": {"this_property": ["r²SCAN DFPT Γ-point phonons, permittivity and Born charges with their ground state (6 atoms, 100 k-points, further k-points of its own for the field's response): 11 s on 16 vCPUs (AMD EPYC)."]}}